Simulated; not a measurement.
{"step": "CHCHCHCHC* → CHCCHCHC* + H*", "face": "Ni(111)", "about": "Part of a network of reactions for the thermal atomic layer deposition of Ni on itself. The slab was cut from the crystal at rev-vdW-DF2's lattice (a = 3.497 Å), and is 6.1 Å thick, with its lowest 50% of atoms held. It's a magnet in rev-vdW-DF2, with up to 0.7 μB on an atom, and the learned potentials that proposed its structures take no spin. In rev-vdW-DF2's tests of this slab with Cl, CO and an adatom, a finer k-mesh than the energies' moved an energy of adsorption by up to 0.01 eV (0.8%), a wider cell (where the site was the same) by 0.007 eV (0.4%), and more held layers by 0.01 eV (0.6%), where the percentages are of those energies' mean size. r²SCAN+rVV10 makes the clean slab a stronger magnet than rev-vdW-DF2 does (0.81 μB an atom against 0.65), and can stand apart on it: counted from CH₄ and H₂, it puts a C atom 0.48 eV higher, against at most 0.13 on the pure metals without spin.", "method": "Plane-wave PAW DFT in our DFT code. rev-vdW-DF2 made the structures and vibrations, from starts that learned potentials proposed, and r²SCAN+rVV10, optB88-vdW and RPBE are single points on those structures. optB88-vdW is close kin to rev-vdW-DF2, so their agreement shows little, and RPBE has no dispersion, so it binds large fragments too weakly. A star marks what is adsorbed. Each fragment is alone in its cell on a clean face, where a film that grows is crowded and rough. Energies are electronic, with no zero-point energy unless they say so. The slab is Ni64, with its lowest 32 atoms held, in a cell of 0.85 nm² by 22.5 Å, with a dipole correction. Its k-mesh is 2×2 shifted for structures and 3×3 shifted for energies, which are extrapolated from a Gaussian smearing of 0.2 eV. Each energy had a search for lower electronic states. rev-vdW-DF2's also tested for a magnet, and the other methods have spin only where it found one. Wavenumbers are with the slab held still, so by the reduced mass the stretch of a bond to one of its atoms is too low, by up to about half where that atom is much the lighter. Reactants and products are each at their lowest found, and apart, from runs that aren't among those timed here. Atoms count as bonded within 1.22 times the sum of their covalent radii plus 0.1 Å, and hollows of different stacking aren't told apart.", "search": "The learned potential PET-MAD began 18 scans and 40 guesses with the bonds half made, and refined the lowest, which it also tried at 24 other places. Another learned potential climbed from 32 copies of the lowest tops. DFT tried 3 of the lowest paths, and a lower one may exist. Moves between sites and conformers are taken to be faster than the step. One calculator jumped between all these structures, which is the likely cause of any warning on its trajectory's energy.", "known_errors": ["Against 15 barriers of small molecules on Ru, Rh, Ir and NiAl, derived from measurements (three are those of functionals that match molecular beams, one of them RPBE), the mean absolute error was 0.41 eV (46% of the mean size) in rev-vdW-DF2, 0.50 (55%) in r²SCAN+rVV10, 0.35 (39%) in optB88-vdW and 0.16 (18%) in RPBE. On average rev-vdW-DF2 put the 7 from the gas 0.56 eV (77%) too low, the 5 splittings on the surface 0.29 eV (31%) too low and the 3 recombinations 0.28 eV (22%) too high. In rev-vdW-DF2, 29 differences between them of over 0.2 eV (0.87 on average) were 58% off, and 86% had the right sign. So rev-vdW-DF2 missed our pass mark (0.2 eV and 25%, with differences under 50% off and 85% right in sign). RPBE met it. Trends between faces are barely tested. No measured case had a halogen, a precursor or a large ligand, or was on Mo or a silicide.", "A random 162 steps were searched again on PET-MAD alone, about three times as hard and from another seed. In rev-vdW-DF2 its top was over 0.1 eV lower (about 14% of a typical barrier) in 24, and that much higher in 11. Only 10 of the lower ones were converged saddles that lead to the products, and those were at most 0.5 eV lower.", "As a test of the program alone, VASP made r²SCAN+rVV10 single points on the same structures for 1099 steps of smaller fragments without spin. Its barriers differed from our DFT code's by a mean 0.004 eV (0.6% of their mean size), and by at most 0.03."], "outcome": "The top is a saddle that was converged on DFT's forces, with a negative curvature along its mode. DFT relaxations from its two sides gave the structures before and after it. Those could stop at 0.05 eV/Å, so either may be a shelf and no true minimum.", "top_above_the_reactants_eV": {"rev-vdW-DF2": 0.75, "r²SCAN+rVV10": 0.98, "optB88-vdW": 0.76, "RPBE": 0.72, "range": "0.26 eV, 32% of their mean size (0.23 eV without RPBE)"}, "reaction_energy_eV": {"rev-vdW-DF2": -0.28, "r²SCAN+rVV10": -0.09, "optB88-vdW": -0.24, "RPBE": -0.29, "range": "0.20 eV, 89% of their mean size (0.19 eV without RPBE)", "signs": "agree"}, "rates": {"about": "By transition-state theory, at kT/h over the highest in free energy of the top and the two sides, with no tunnelling, diffusion or count of equivalent paths. Where two fragments meet, a constant is per site, and is to be multiplied by both coverages. The adsorbate's atoms vibrate harmonically on a rigid slab, with imaginary modes and those under 50 cm⁻¹ raised to that, which understates the entropy of what is loosely bound.", "°C": [200, 300, 400], "forward": {"rev-vdW-DF2_zero_point_change_to_the_top_eV": -0.16, "rev-vdW-DF2_prefactor_over_the_top_at_300_°C_per_s": "1.2e+13", "log10_rate_constant_per_s": {"rev-vdW-DF2": [6.7, 7.9, 8.8], "r²SCAN+rVV10": [4.2, 5.8, 7.0], "optB88-vdW": [6.6, 7.8, 8.7], "RPBE": [7.0, 8.2, 9.0], "range": [2.8, 2.4, 2.0], "range_without_RPBE": [2.5, 2.1, 1.8]}}, "backward": {"rev-vdW-DF2_zero_point_change_to_the_top_eV": -0.02, "rev-vdW-DF2_prefactor_over_the_top_at_300_°C_per_s": "1.3e+13", "log10_rate_constant_per_s": {"rev-vdW-DF2": [2.3, 4.3, 5.6], "r²SCAN+rVV10": [1.9, 3.9, 5.3], "optB88-vdW": [2.6, 4.5, 5.8], "RPBE": [2.5, 4.4, 5.8], "range": [0.7, 0.6, 0.5], "range_without_RPBE": [0.7, 0.6, 0.5]}}}, "in_rev-vdW-DF2": {"apart": {"CHCHCHCHC*": "C to 3 Ni (×2); C to 1 Ni (×2); H to 1 Ni", "CHCCHCHC*": "C to 3 Ni (×3)", "H*": "H to 3 Ni"}, "along_the_path": {"before": {"eV_against_the_top_on_the_structures_mesh": -0.23, "parting_C6–H7_Å": 1.16, "bonded": "C to 3 Ni; C to 1 Ni (×2); C to 2 Ni (×2); H to 1 Ni"}, "top": {"eV_against_the_top_on_the_structures_mesh": 0.0, "parting_C6–H7_Å": 1.52, "bonded": "C to 3 Ni; C to 2 Ni (×2); H to 1 Ni"}, "after": {"eV_against_the_top_on_the_structures_mesh": -0.78, "parting_C6–H7_Å": 2.73, "bonded": "C to 3 Ni; C to 2 Ni (×2); H to 3 Ni"}}, "at_the_top": {"bonds_to_the_slab_Å": {"C1–Ni(s)": [1.84, 1.86, 1.86], "C6–Ni(s)": [1.94, 2.11], "H7–Ni(s)": [1.5], "C8–Ni(s)": [1.9, 1.98]}, "own_bonds_Å": {"C1–C2": 1.43, "C2–H3": 1.1, "C2–C4": 1.38, "C4–H5": 1.1, "C4–C6": 1.45, "C6–C8": 1.41, "C8–H9": 1.1}, "bader_charge_e": -0.82, "bader_charges_e": {"C1": -0.44, "C2": -0.01, "H3": 0.06, "C4": 0.0, "H5": 0.04, "C6": -0.23, "H7": -0.0, "C8": -0.3, "H9": 0.06}, "work_function_eV": {"clean": 5.33, "with_it": 4.52}, "d_band_centre_of_the_bonded_atoms_when_clean_eV": -1.46, "moment_of_the_cell_μB": {"clean": 41.45, "with_it": 38.41}, "largest_move_of_a_slab_atom_Å": 0.16, "wavenumbers_cm-1": "816i 113 157 246 325 332 415 429 465 508 555 581 675 702 727 886 944 1038 1117 1151 1247 1362 1403 1825 2987 3026 3046", "structure_Å": "C1 0.00 0.00 1.24; C2 0.63 0.13 2.51; H3 0.03 0.45 3.36; C4 1.99 -0.04 2.69; H5 2.43 0.20 3.67; C6 2.89 -0.49 1.65; H7 2.43 -1.92 1.44; C8 4.30 -0.37 1.57; H9 4.92 -0.03 2.40; Ni(s) -0.13 -1.42 0.08; Ni(s) -1.34 0.73 0.16; Ni(s) 1.11 0.81 -0.02; Ni(s) 2.35 -1.41 0.03; Ni(s) 3.60 0.76 0.10; Ni(s) 4.89 -1.41 0.09"}}, "run_times": ["a search for a fragment's poses with the learned potential PET-MAD (73 atoms): 520 s on 16 vCPUs (AMD EPYC).", "a search for a step's saddles with the learned potential PET-MAD (73 atoms): 1,288 s on 16 vCPUs (Intel Xeon).", "rev-vdW-DF2 search for a saddle and its ends in our DFT code, with the learned potential PET-MAD choosing the steps (73 atoms): 2,644 s on 16 vCPUs (Intel Xeon).", "rev-vdW-DF2 relaxation of a slab in our DFT code (64 atoms): 78 s on 16 vCPUs (AMD EPYC).", "rev-vdW-DF2 single point on a slab in our DFT code, with a search for lower electronic states, 3 runs (64 to 73 atoms): 145 to 168 s each on 16 vCPUs (AMD EPYC, Intel Xeon).", "r²SCAN+rVV10 single point on a slab in our DFT code, with a search for lower electronic states, 2 runs (64 to 73 atoms): 550 to 719 s each on 16 vCPUs (Intel Xeon).", "optB88-vdW single point on a slab in our DFT code, with a search for lower electronic states, 2 runs (64 to 73 atoms): 158 to 213 s each on 16 vCPUs (AMD EPYC, Intel Xeon).", "RPBE single point on a slab in our DFT code, with a search for lower electronic states, 2 runs (64 to 73 atoms): 106 to 316 s each on 16 vCPUs (AMD EPYC, Intel Xeon).", "searches for saddles and their ends with a learned potential, and not DFT (73 atoms): 15 s on one shared H100.", "rev-vdW-DF2 force constants of an adsorbate by finite differences in our DFT code, 2 runs (73 atoms): 654 to 682 s each on 16 vCPUs (AMD EPYC, Intel Xeon)."]}